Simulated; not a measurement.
{"formula": "Cd2Ge2AsP3", "space_group": "C2", "property": "electronic permittivity and Born charges", "method": {"name": "HSE06 perturbation theory, with the ions held, on the structure from r²SCAN", "program": "dft", "known_error": "In our tests of HSE06 on 19 crystals without moments, the electronic permittivity was typically 2% from the measured one, and at worst 35% too low."}, "notes": ["The structure's stability wasn't tested in HSE06."], "caution": "Some of these results are doubtful; see the notes after them.", "structure": {"cell": {"a": 12.36, "b": 5.795, "c": 5.834, "beta": 117.7}, "sites": [["Cd", "4c", 0.1293, 0, 0.871], ["Ge", "4c", 0.1265, 0.4873, 0.3812], ["As", "2a", 0, 0.7148, 0], ["P", "2b", 0, 0.2734, 0.5], ["P", "4c", 0.2496, 0.2396, 0.2847]], "relaxed_in": "r²SCAN", "starting_structure": "a calculated one from the Open Quantum Materials Database"}, "values": {"electronic_permittivity": null, "refractive_index": null, "principal_refractive_indices": null, "birefringence": null, "reflectance_below_the_gap": null, "electronic_polarisability_Å3_per_formula_unit": null, "electronic_permittivity_tensor": null, "born_charges_e": null}, "ground_state": {"method": "r²SCAN", "program": "dft", "energy_above_hull_meV_per_atom": 3, "magnetic_order": "none"}, "notes_on_the_results": {"notes": ["The numbers that follow are only as calculated, and are too unsure to count as results. The response to a field didn't converge with the k-points of our usual mesh, and no finer one was run.", "Electronic permittivity ε∞, with the ions held: 9.77 along b, and from 9.63 to 9.99 in the plane of a and c, with a mean of 9.80. Well below the gap and above the vibrations, the mean gives a refractive index of 3.130, and the birefringence is 0.057.", "Born charges in e, as means over directions: Cd +2.05 (principal values +1.74, +2.19 and +2.22), Ge +2.19, As −1.79, P1 −2.25, P2 −2.22 (principal values −2.38, −2.25 and −2.02).", "Where the gap without exact exchange is narrow or closed, as it is here, HSE06's electronic permittivity can be far off.", "The remaining notes are on the crystal's structure and ground state.", "At its size, the gap in r²SCAN is typically 20 to 40% too narrow, by our tests, and can be under half the real one."]}, "run_times": {"this_property": ["HSE06 single point (8 atoms, 50 k-points): 77 s on 16 vCPUs (Intel Xeon).", "HSE06 DFPT permittivity and Born charges with their ground state (8 atoms, 50 k-points): 15 min on 16 vCPUs (Intel Xeon).", "Together these used 4.3 vCPU-hours."]}}